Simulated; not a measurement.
{"formula": "MgIrCu", "space_group": "Imma", "property": "Bader charges", "method": {"name": "r²SCAN, with Bader's analysis of the density", "program": "our DFT code", "known_error": "In our tests on over 100 crystals, our DFT code's and VASP's mean charges of an element differed by 0.01 e in the median, and by about 0.3 e at most, in perchlorates, where our DFT code's match a calculation with all the electrons."}, "notes": ["A Bader charge is not an oxidation state: in a salt it's usually smaller, and in an alloy it also counts how the atoms share the space.", "Our own script averages the atoms' charges, and gives any maximum of the density on a bond between two like atoms of a non-metal or metalloid to those atoms.", "Electrons between the atoms, as in an electride, count as an atom's unless the density has a maximum there.", "The values leave out spin–orbit coupling.", "The remaining notes are on the crystal's structure and ground state.", "The magnetic orders were compared without spin–orbit coupling, which is strong on Ir, and can change which is lowest."], "caution": "The crystal's structure or ground state is in some doubt; see the notes after the results.", "values": {"mean_charges_e": {"Mg": 1.62, "Ir": -1.47, "Cu": -0.15}, "mean_basin_volumes_Å3": {"Mg": 5.9, "Ir": 25.2, "Cu": 14.0}}, "structure": {"cell": {"a": 4.845, "b": 5.204, "c": 7.153}, "sites": [["Mg", "4e", 0, 0.25, 0.6298], ["Ir", "4a", 0, 0, 0], ["Cu", "4c", 0.25, 0.25, 0.25]], "relaxed_in": "r²SCAN", "starting_structure": "a calculated one from the Alexandria database"}, "ground_state": {"method": "r²SCAN", "program": "our DFT code", "energy_above_hull_meV_per_atom": 43, "magnetic_order": "ferromagnetic"}, "notes_on_the_results": {"notes": ["The remaining notes are on the crystal's structure and ground state.", "DFT often gives a metal weak moments that the real one lacks, so this one's may not be real.", "Spin–orbit coupling takes the ground state's largest spin moment from 0.29 to 0.20 μB."]}, "run_times": {"this_property": ["Our DFT code, r²SCAN single point with Bader charges (6 atoms, 10×10×10 k-mesh, spin-polarised): 2.0 min on 4 vCPUs (Intel Xeon)."]}}